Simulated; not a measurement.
{"film": "amorphous In–Ga–Zn oxide (In:Ga:Zn = 2:2:1)", "defect": "an added H₂ molecule", "series": "H₂ molecules in amorphous In–Ga–Zn oxide (In:Ga:Zn = 2:2:1), from site to site", "method": "Plane-wave PAW DFT in our DFT code, at the one k-point (¼, ¼, ¼) and at the film's own fixed lattice. r²SCAN found the structures, with the middle of a smooth cutoff at 330 eV in the searches and then at 540 eV. HSE06, DD-PBE0 and HISS are single points at those structures, at 510 eV. DD-PBE0 has 1/ε∞ = 0.278 of exact exchange, by the film's calculated ε∞, and HISS is a double range-separated hybrid. An even number of electrons was relaxed without spin, and then tested for a lower magnetic state in r²SCAN, but in the hybrids only at saddles with a narrow gap. \"HSE06, relaxed\" is no single point, but has each structure converged again in HSE06. At each charge DFT relaxed starting structures about the site, and for a full shell that stayed there a learned potential proposed more. The lowest form at the site was taken, which needn't be the lowest in the cell. Where hops were searched, it then settled, step by step, into any lower minimum that it reaches with its electrons kept, either over less than 0.2 eV or, if that minimum is no hop away, by a way no higher than its lowest hop. Values are for the settled form unless they say otherwise. Only intact H₂ was searched, and a split pair may lie lower. Its turning is treated as a harmonic vibration, which is crude in a wide void. A formation energy has the Fermi level at the conduction edge, counts O from ½O₂ and H from ½H₂ at rest, and has Kumagai and Oba's correction for a charge's images. A level (q/q′) is the Fermi level at which those charges tie. Levels are counted from the same method's conduction edge in the perfect cell, with its atoms at rest, so a negative one is in the gap and a positive one in the band. That edge is at Γ, from a 2×2×2 mesh. Electrons that spread over more than a quarter of the atoms are the band's, and give no value. Atoms' shares and charges, lengths and harmonic wavenumbers are r²SCAN's. A free energy adds the ideal gas and three modes for each atom that comes or goes, and no other change in the film's vibrations or edges. To see whether the glass itself had relaxed, each full shell's form was undone, with any missing O put back in the best of up to 25 holes. A form one hop away wasn't, and may include such a gain. It's the end of one of the lowest few hops, and others may end lower. In, Ga and Zn count as bonded to O within 2.65, 2.35 and 2.5 Å, and to H within 2.45, 2.2 and 2.25. A bond to O is broken or made if it passes that by 0.15 Å on both sides. Coordinates are in Å from the O, the vacant site, the H or the middle of two H.", "film's_making": "The film is modelled by 8 cubic, periodic and stoichiometric cells of 168 atoms, with no surface and no hydrogen of their own. A learned potential cooled each from a melt, at 10 K/ps from 1,900 to 700 K, at no pressure. r²SCAN relaxed the cells to zero pressure, though a cube keeps a shear stress of about 1 GPa, and aged them: it put a vacancy (neutral, and +2) or a proton at each O, or a hydride beside each metal atom, relaxed, undid that and relaxed again, and kept any form that was over 0.04 eV lower with no O–O or metal–metal bond. A wider search can still find lower ones. A sputtered or ALD film isn't made so, and its structure may differ.", "known_errors": "At 34 sites r²SCAN's search was repeated with twice the effort and another seed. Of their 60 forms, 49 kept their energy within 0.05 eV. Seven came out lower, by up to 0.4 eV (about 30% of r²SCAN's gap), and four higher, by up to 0.75. Forms in five compositions were relaxed again in cells eight times as large, in r²SCAN at the lower cutoff and with no new search. Some bare vacancies then gave their electrons to the band, and fell by 0.4 to 1.5 eV (30% of r²SCAN's gap or more), so the small cell can hold forms that a film wouldn't. They were all three neutral ones whose filled level lay within 0.3 eV of the conduction edge, three of 13 from there to 0.7, and seven of nine at +1 within 0.6, but none of 13 deeper forms. With electrons kept at the defect, 39 levels moved by 0.05 eV (root mean square; 4% of that gap), and 81 formation energies by 0.06, but 20 others, in which more than five atoms move over 0.5 Å, by 0.18 (15%). At the same structures, 16 r²SCAN levels differed in VASP by 0.04 eV, and 40 formation energies by 0.07 (root mean squares; 3 and 5% of the gap). From each method's conduction edge, 29 levels lay on average 0.57 eV higher in r²SCAN than in the RPA with G₀W₀'s edge, and 0.40 higher in HSE06 (19 and 14% of G₀W₀'s gap). DD-PBE0's and HISS's differed from the RPA's by 2 and 5% of it (root mean squares), though their gaps are 17% wider.", "lab_check": "We found no measured energy of H₂ in such a film, so that is unchecked. In crystalline ZnO, r²SCAN's harmonic H–H stretch was 1.4% under the one that measured lines imply.", "cell": {"atoms": "In28 Ga28 Zn14 O98", "side_Å": 13.07, "film's_density_g/cm³": 5.88}, "site": "cell 4, site 149, an O that was chosen beside its cell's widest void", "cell's_gap_eV": {"r²SCAN": 1.61, "HSE06": 2.73, "DD-PBE0": 3.7, "HISS": 3.65, "HSE06, relaxed": 2.79}, "charges": [{"charge": "0", "starting_structures": "33", "hydrogen_is": "H₂", "hydrogen": [{"nearest_O_Å": 2.802, "other_H_Å": 0.748, "Bader_charge_e": 0.0}, {"nearest_O_Å": 2.982, "other_H_Å": 0.748, "Bader_charge_e": 0.0}], "from_the_chosen_site_Å": 3.14, "film's_change": {"furthest_move": "O by 0.01 Å"}, "atoms_within_3.5_Å_xyz": "H 0.22 0.21 0.22; H -0.22 -0.21 -0.22; Ga 1.39 1.03 -2.39; O 0.15 2.77 1.34; O 0.52 2.53 -1.74; O 0.53 0.07 3.09; O -1.37 -2.45 1.44; O -0.02 0.12 -3.18; In -1.02 2.99 -0.37; O 1.15 -2.92 -0.54; O 2.74 -0.03 -1.72; O -2.57 0.68 -2.01; Ga 0.28 -3.17 1.02; O -2.05 0.92 2.49; O 3.03 -0.74 1.26; In -1.24 -1.09 3.02; In 2.89 -1.81 -0.73", "H's_wavenumbers_cm⁻¹": [4312, 438, 372, 256, 235, 175], "formation_energy_eV": {"r²SCAN": -0.1, "HSE06": -0.01, "DD-PBE0": -0.01, "HISS": -0.03, "HSE06, relaxed": 0.0}, "to_add_for_a_free_energy_eV": {"for its H, against 0.05 bar of H₂": {"100 °C": 0.53, "250 °C": 0.71, "400 °C": 0.89}}}], "note_on_the_runs": "A run of rough relaxations has up to four, with the time of all and the steps of the longest.", "run_times": ["rough r²SCAN relaxations of a search, in our DFT code, 11 runs (168 to 170 atoms): 49 to 721 s each on 8 vCPUs (AMD EPYC).", "relaxations with a learned potential, and not DFT (170 atoms): 3 s on one shared H100.", "r²SCAN relaxation and single point, in our DFT code (170 atoms): 285 s on 8 vCPUs (AMD EPYC).", "single points in HSE06, DD-PBE0, HISS, with the search for lower states, in our DFT code, 2 runs (168 to 170 atoms): 44 to 63 s each on one H200.", "HSE06 relaxation and single point, in our DFT code, 2 runs (168 to 170 atoms): 26 to 31 s each on one H200.", "r²SCAN force constants by finite differences, in our DFT code (170 atoms): 461 s on 8 vCPUs (AMD EPYC).", "the molecule H₂ in each method, in our DFT code (2 atoms): 50 s on one H200.", "r²SCAN relaxation and single point, in our DFT code (168 atoms): 19 s on one H200.", "single points in r²SCAN, HSE06, DD-PBE0, HISS, with the search for lower states, in our DFT code (168 atoms): 133 s on one H200.", "single points in HSE06, with the search for lower states, in our DFT code (168 atoms): 43 s on one H200."]}